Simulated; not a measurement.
{"property": "hyperfine couplings of a paramagnetic defect, as ESR and ENDOR would see them", "host": "silicon", "formula": "Si", "defect": "Tl on a site of Si", "symbol": "Tl_Si", "charge": 0, "spin_S": "1/2", "method": "Every coupling is calculated by DFT, and not measured, in the plane-wave PAW program VASP 6.6.1 (a patched build), with the tensors as in Szász, Hornos, Marsman and Gali (Phys. Rev. B 88, 075202). Each is under its method's name: the screened hybrid HSE06; DD-PBE0, an unscreened hybrid with a share of 1/ε∞ = 0.089 of exact exchange (with ε∞ from HSE06 in our DFT code); the meta-GGA r²SCAN; or the GGA PBEsol. With less exact exchange a trapped carrier tends to spread further. The cell has 216 sites, on r²SCAN's lattice from our DFT code, with the Γ point alone, a cutoff of 400 eV and the PAW files Si_GW and Tl_d. The starting structure and the spin came from an earlier search over sites, shapes and spins, in r²SCAN and HSE06 in our DFT code. HSE06 relaxed it at that spin, aiming at forces under 0.05 eV/Å. Each method was then made self-consistent at that one structure and spin, from HSE06's orbitals. To show the one k-point's error, which is probably smaller in the hybrids, PBEsol was also run on a 2×2×2 Monkhorst–Pack mesh. It leaves out the frozen core's polarisation at Si and Tl. The calculation is scalar-relativistic, with no spin–orbit coupling, and so has no g shift and no orbital term. It has no vibrations either. Nuclear spins, moments and abundances are from EasySpin's table, after Stone (IAEA INDC(NDS)-0658 and 0650).", "lab_check": "For nuclei other than transition-metal guests' own, the method passed its check against 73 measured couplings of 45 centres: HSE06's median error in a coupling's size was 7%, with 65 within 30%. DD-PBE0's was 7%, r²SCAN's 10% and PBEsol's 19%. HSE06's median error in 16 measured quadrupole couplings' sizes was 8%, and 58 of 71 centres had the point group of their source's model. Signs weren't checked, and many of the measured values were read from abstracts or from others' tables. Another 8 measured centres have no finished calculation.", "known_error": "In tests in HSE06 on a few centres, the largest coupling of the atom with the most spin changed by up to 7% in a cell twice as large (5 centres, in SiC, AlN, Si₃N₄ and HfO₂), by up to 3% with a higher cutoff and finer grids (9 centres), and by under 1% when relaxed further (10). In the first two of those tests, weaker couplings changed by up to 11% and 6%. All of those were at the Γ point. For five more centres in smaller cells of InGaZnO₄, In₂O₃ and ZnO, three of them at a mean-value point, the higher cutoff and finer grids changed none by over 4%. In narrower gaps the spin reaches further, and the errors are larger: for Se⁺ in Si, in PBEsol, 512 sites on a mesh changed the nearest Si's coupling by about 20%, and a weaker one by over a factor of two. Each PAW file was tested on a few small radicals or free ions, against all-electron X2C in PySCF in the same functional, with the coupling's operator by our own code. Each isotope below has VASP's error in a for the worst test with s-like spin, and for the worst with pure p or d spin, whose a comes from polarisation alone, where there was such a test. Those errors are percentages of the all-electron HSE06 value, and a positive one lies on the side away from zero. With p or d spin, much of r²SCAN's and PBEsol's difference from HSE06 in a is this error in the core's treatment, so b and the atoms' spins compare the functionals more fairly. The field gradients weren't tested in that way. Quadrupole couplings of B, Zn, Ga, Ge and In may be somewhat off. Searching 47 defects again, with three times the random moves, found a state that was over 0.1 eV lower at 5 of their 154 stable charges (3%), all in oxides.", "definitions": "Couplings are for H = S·A·I, with the state's whole spin S, and include the sign of the isotope's magnetic moment. The isotropic part a is the contact term. The axial part b is half of the dipolar principal value of largest size, so an axial tensor has a + 2b along its axis and a − b across it. At g = 2, 28.0 MHz splits a line by 1 mT. Vzz is the electric field gradient's principal value of largest size, and η is |Vxx − Vyy|/|Vzz|. In the methods other than HSE06, b and Vzz are from the principal values whose axes lie nearest to HSE06's. An atom's spin is the net spin, in electrons, of all the space that is nearer to it than to any other atom, so a vacancy's is shared among its neighbours. The parts by angular momentum are those within its PAW sphere, which misses much of a diffuse orbital and can take in some of a neighbour's. Places are in Å from the defect's middle. They and the axes are in the Cartesian frame of the primitive cell below. A small v is a vacancy.", "notes": ["In HSE06 18% of the net spin lies on the half of the cell's atoms that are furthest from the defect and from its main spins, so its couplings probably depend on the cell's size.", "In PBEsol on the mesh a level is partly filled, or a filled one lies above an empty one, so there the state isn't a gapped ground state at this spin."], "structure_in_HSE06": {"in_words": "One Tl lies on a 4-fold site of Si, with 4 Si at 2.52 to 2.64 Å.", "atoms_as_element_x_y_z_spin": ["Tl 0.00 0.00 0.00 0.10", "Si -1.42 -1.53 1.42 0.02", "Si 1.55 1.42 1.41 0.02", "Si -1.41 1.41 -1.56 0.02", "Si 1.53 -1.50 -1.54 0.22"]}, "spin_on_all_atoms_by_element": {"HSE06": {"Si": 0.9, "Tl": 0.1}, "DD-PBE0": {"Si": 0.92, "Tl": 0.08}, "r²SCAN": {"Si": 0.93, "Tl": 0.07}, "PBEsol": {"Si": 0.94, "Tl": 0.06}, "PBEsol on the mesh": {"Si": 0.93, "Tl": 0.07}}, "isotopes": {"²⁰⁵Tl": {"I": "1/2", "γ/2π_MHz/T": 24.975, "natural_abundance_percent": 70.476, "tests_on_radicals": {"with s-like spin": {"all_electron_a_in_HSE06_MHz": 21368, "VASP's_error_percent": {"HSE06": 9, "r²SCAN": 12, "PBEsol": 14}}, "with pure p spin": {"all_electron_a_in_HSE06_MHz": -4613, "VASP's_error_percent": {"HSE06": 8, "r²SCAN": 13, "PBEsol": 6}}, "VASP's_error_in_b_in_HSE06_percent": 3}}, "²⁹Si": {"I": "1/2", "γ/2π_MHz/T": -8.465, "natural_abundance_percent": 4.6832, "tests_on_radicals": {"with s-like spin": {"all_electron_a_in_HSE06_MHz": -416, "VASP's_error_percent": {"HSE06": 1, "r²SCAN": -5, "PBEsol": 2}}, "with pure p spin": {"all_electron_a_in_HSE06_MHz": -145, "VASP's_error_percent": {"HSE06": 3, "r²SCAN": -15, "PBEsol": 8}}, "VASP's_error_in_b_in_HSE06_percent": -1}}}, "about_the_shells": "No symmetry was imposed on the runs. The approximate point group has those of the crystal's operations that keep the nearby atoms within 0.07 Å (0.2 Å in a flexible network, if its bonds match), and the main spins and their couplings within 15%, in HSE06 or on a mesh if one was run. Spins and tensors are averaged over it, since the supercell and its k-point often have less symmetry than the defect. Where they split like nuclei by more than that, the group found is too low. A shell is the nuclei of one element that lie about as far from the defect's middle and whose principal values match within about 5% of the largest, by symmetry or by chance. Its values are their mean, and its place, neighbours and axis are those of one of them. Only the defect's own atoms, those with the most spin and the most strongly coupled are given, and none that lies nearly as close to the defect's image in the next cell. The values are for one frozen structure, whose spin can be gathered on fewer atoms than ESR finds. A real centre that hops or tunnels between like distortions shows their average, and one on another of the host's sites may differ.", "approximate_point_group": "C3v", "shells": [{"nucleus": "²⁰⁵Tl", "count": 1, "role": "the defect's own", "place_Å": "0.00 0.00 0.00", "from_the_nearest_atom_with_the_most_spin_Å": 2.64, "neighbours": "4 Si at 2.52 to 2.64 Å", "spin_on_each_atom": {"HSE06": 0.099, "DD-PBE0": 0.077, "r²SCAN": 0.075, "PBEsol": 0.06, "PBEsol on the mesh": 0.069}, "spin_in_its_sphere_in_HSE06": {"s": -0.003, "p": 0.061, "d": 0.007}, "isotropic_a_MHz": {"HSE06": -1389, "DD-PBE0": -809, "r²SCAN": -936, "PBEsol": -343, "PBEsol on the mesh": -438}, "axial_b_MHz": {"HSE06": 410, "DD-PBE0": 314, "r²SCAN": 310, "PBEsol": 238, "PBEsol on the mesh": 183}, "principal_values_in_HSE06_MHz": [-1800, -1800, -568], "axis_of_b_in_HSE06": "0.58 -0.58 -0.58"}, {"nucleus": "²⁹Si", "count": 1, "role": "the one with the most spin in HSE06", "place_Å": "1.53 -1.50 -1.54", "neighbours": "3 Si at 2.33 Å and 1 Tl at 2.64 Å", "spin_on_each_atom": {"HSE06": 0.215, "DD-PBE0": 0.164, "r²SCAN": 0.164, "PBEsol": 0.12, "PBEsol on the mesh": 0.108}, "spin_in_its_sphere_in_HSE06": {"s": 0.006, "p": 0.085, "d": 0.002}, "isotropic_a_MHz": {"HSE06": -38.4, "DD-PBE0": -27.3, "r²SCAN": -38.9, "PBEsol": -22.7, "PBEsol on the mesh": -19.3}, "axial_b_MHz": {"HSE06": -27.9, "DD-PBE0": -21.3, "r²SCAN": -21.3, "PBEsol": -15.5, "PBEsol on the mesh": -13.2}, "principal_values_in_HSE06_MHz": [-94.1, -10.5, -10.5], "axis_of_b_in_HSE06": "0.58 -0.58 -0.58"}, {"nucleus": "²⁹Si", "count": 3, "place_Å": "4.15 -1.39 -4.16", "from_the_nearest_atom_with_the_most_spin_Å": 3.71, "neighbours": "4 Si at 2.35 to 2.36 Å", "spin_on_each_atom": {"HSE06": 0.032, "DD-PBE0": 0.028, "r²SCAN": 0.028, "PBEsol": 0.023, "PBEsol on the mesh": 0.021}, "spin_in_its_sphere_in_HSE06": {"s": 0.001, "p": 0.014, "d": 0.001}, "isotropic_a_MHz": {"HSE06": -9.29, "DD-PBE0": -7.26, "r²SCAN": -11.4, "PBEsol": -6.92, "PBEsol on the mesh": -6.0}, "axial_b_MHz": {"HSE06": -4.86, "DD-PBE0": -4.2, "r²SCAN": -4.18, "PBEsol": -3.47, "PBEsol on the mesh": -2.88}, "principal_values_in_HSE06_MHz": [-19.0, -4.62, -4.24], "axis_of_b_in_HSE06": "0.61 -0.51 -0.61"}, {"nucleus": "²⁹Si", "count": 3, "place_Å": "-2.69 2.70 -0.07", "from_the_nearest_atom_with_the_most_spin_Å": 6.14, "neighbours": "4 Si at 2.35 to 2.36 Å", "spin_on_each_atom": {"HSE06": 0.024, "DD-PBE0": 0.021, "r²SCAN": 0.021, "PBEsol": 0.019, "PBEsol on the mesh": 0.018}, "spin_in_its_sphere_in_HSE06": {"s": 0.001, "p": 0.011, "d": 0.001}, "isotropic_a_MHz": {"HSE06": -3.91, "DD-PBE0": -2.88, "r²SCAN": -6.05, "PBEsol": -3.19, "PBEsol on the mesh": -3.16}, "axial_b_MHz": {"HSE06": -3.69, "DD-PBE0": -3.29, "r²SCAN": -3.27, "PBEsol": -2.83, "PBEsol on the mesh": -2.15}, "principal_values_in_HSE06_MHz": [-11.3, -0.36, -0.09], "axis_of_b_in_HSE06": "0.62 -0.62 -0.49"}, {"nucleus": "²⁹Si", "count": 3, "place_Å": "0.03 -2.77 -2.79", "from_the_nearest_atom_with_the_most_spin_Å": 2.33, "neighbours": "4 Si at 2.33 to 2.36 Å", "spin_on_each_atom": {"HSE06": 0.019, "DD-PBE0": 0.018, "r²SCAN": 0.016, "PBEsol": 0.017, "PBEsol on the mesh": 0.016}, "spin_in_its_sphere_in_HSE06": {"p": 0.006, "d": 0.003}, "isotropic_a_MHz": {"HSE06": 4.71, "DD-PBE0": 3.32, "r²SCAN": 0.76, "PBEsol": 1.52, "PBEsol on the mesh": 0.64}, "axial_b_MHz": {"HSE06": -2.66, "DD-PBE0": -2.39, "r²SCAN": -2.29, "PBEsol": -2.08, "PBEsol on the mesh": -1.67}, "principal_values_in_HSE06_MHz": [7.81, 6.93, -0.61], "axis_of_b_in_HSE06": "-0.15 0.70 0.70"}, {"nucleus": "²⁹Si", "count": 3, "place_Å": "1.55 1.42 1.41", "from_the_nearest_atom_with_the_most_spin_Å": 4.14, "neighbours": "3 Si at 2.32 to 2.35 Å and 1 Tl at 2.53 Å", "spin_on_each_atom": {"HSE06": 0.025, "DD-PBE0": 0.022, "r²SCAN": 0.02, "PBEsol": 0.019, "PBEsol on the mesh": 0.028}, "spin_in_its_sphere_in_HSE06": {"p": 0.01, "d": 0.002}, "isotropic_a_MHz": {"HSE06": 2.83, "DD-PBE0": 1.92, "r²SCAN": -0.27, "PBEsol": 0.23, "PBEsol on the mesh": -1.23}, "axial_b_MHz": {"HSE06": -3.61, "DD-PBE0": -3.13, "r²SCAN": -3.07, "PBEsol": -2.63, "PBEsol on the mesh": -2.55}, "principal_values_in_HSE06_MHz": [6.76, 6.11, -4.39], "axis_of_b_in_HSE06": "-0.06 0.71 0.71"}, {"nucleus": "²⁹Si", "count": 3, "place_Å": "5.50 -5.49 -0.04", "from_the_nearest_atom_with_the_most_spin_Å": 5.82, "neighbours": "4 Si at 2.35 to 2.36 Å", "spin_on_each_atom": {"HSE06": 0.012, "DD-PBE0": 0.011, "r²SCAN": 0.011, "PBEsol": 0.01, "PBEsol on the mesh": 0.009}, "spin_in_its_sphere_in_HSE06": {"p": 0.005, "d": 0.001}, "isotropic_a_MHz": {"HSE06": -2.78, "DD-PBE0": -2.28, "r²SCAN": -3.85, "PBEsol": -2.56, "PBEsol on the mesh": -2.1}, "axial_b_MHz": {"HSE06": -1.76, "DD-PBE0": -1.63, "r²SCAN": -1.63, "PBEsol": -1.49, "PBEsol on the mesh": -1.14}, "principal_values_in_HSE06_MHz": [-6.3, -1.15, -0.9], "axis_of_b_in_HSE06": "0.70 -0.70 0.17"}, {"nucleus": "²⁹Si", "count": 3, "place_Å": "-4.05 4.06 -1.41", "from_the_nearest_atom_with_the_most_spin_Å": 7.89, "neighbours": "4 Si at 2.35 to 2.36 Å", "spin_on_each_atom": {"HSE06": 0.011, "DD-PBE0": 0.01, "r²SCAN": 0.01, "PBEsol": 0.01, "PBEsol on the mesh": 0.01}, "spin_in_its_sphere_in_HSE06": {"p": 0.005, "d": 0.001}, "isotropic_a_MHz": {"HSE06": -2.07, "DD-PBE0": -1.64, "r²SCAN": -3.04, "PBEsol": -2.06, "PBEsol on the mesh": -2.18}, "axial_b_MHz": {"HSE06": -1.66, "DD-PBE0": -1.55, "r²SCAN": -1.55, "PBEsol": -1.42, "PBEsol on the mesh": -1.25}, "principal_values_in_HSE06_MHz": [-5.38, -0.53, -0.3], "axis_of_b_in_HSE06": "0.70 -0.70 0.16"}], "agreement_between_methods": {"about": "Each is against HSE06. The overlap is 1 − Σ|s − s′|/Σ(|s| + |s′|) over all atoms, and is 1 where their spins are the same. The counts and the mean are over the shells above that have a principal value of 5 MHz or more in HSE06, and the mean is of the changes' sizes, in the principal value whose axis lies nearest to that of HSE06's largest.", "DD-PBE0": {"overlap_of_the_atoms'_spins": 0.89, "shells_with_the_same_sign_of_a": "8 of 8", "same_strongest_shell": true, "mean_change_in_the_largest_principal_value_percent": 21}, "r²SCAN": {"overlap_of_the_atoms'_spins": 0.88, "shells_with_the_same_sign_of_a": "7 of 8", "same_strongest_shell": true, "mean_change_in_the_largest_principal_value_percent": 24}, "PBEsol": {"overlap_of_the_atoms'_spins": 0.8, "shells_with_the_same_sign_of_a": "8 of 8", "same_strongest_shell": true, "mean_change_in_the_largest_principal_value_percent": 36}}, "host_crystal": {"space_group": "Fd-3m", "primitive_cell_Å": ["0.0000 2.7221 -2.7221", "-2.7221 -2.7221 0.0000", "0.0000 2.7221 2.7221"], "supercell_matrix": [[-3, -6, -3], [-3, 0, 3], [-3, 0, -3]], "nearest_image_Å": 16.3}, "run_times": ["a rough start in PBEsol or PBEsol+U, an HSE06 relaxation, and the couplings in HSE06 and then in the three other methods, and in PBEsol on a mesh, in VASP (216 atoms): 7,119 s on 32 vCPUs (AMD EPYC)."]}